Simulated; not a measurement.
{"formula": "Gd2Ni2Al", "space_group": "Immm", "property": "relaxed structure and formation energy", "method": {"name": "r²SCAN", "program": "dft", "known_error": "On alloys and other crystals with few anions or none in our tests, it missed measured formation enthalpies by 0.05 eV per atom and volumes by 1.5% on average. Its competing phases and elements may have used one too. Put on one zero, their energies agreed within 0.13 meV per atom in nine of ten, but about one magnetic run in fifty ended in another state."}, "notes": ["A learned potential took the relaxation's first steps, and DFT finished it. No distortion of lower symmetry was looked for, except any that an order of spins or orbitals brings, so the crystal may be unstable against one.", "The hull is built from a list of measured and predicted phases of these elements, in the same method. Most of those were relaxed by a learned potential and then loosely by DFT, which in a few left the potential's cell as it was.", "In our tests the cohesive energies of 22 transition metals missed by 0.4 eV per atom on average, and a compound carries its elements' errors in proportion.", "The states at the Fermi level are averaged over about 0.1 eV.", "The formation energy is relative to ferromagnetic hcp Gd, ferromagnetic fcc Ni and fcc Al.", "r²SCAN can choose the wrong magnetic order in a metal."], "caution": "Some of these results are doubtful; see the notes after them.", "values": {"formation_energy_eV_per_atom": -0.465, "energy_above_hull_meV_per_atom": 0, "cohesive_energy_eV_per_atom": 4.65, "band_gap_eV": 0.0, "states_at_fermi_level_per_eV_per_atom": 0.71, "unenhanced_sommerfeld_coefficient_mJ_per_K2_per_mol_of_atoms": 1.67, "density_g_per_cm3": 8.05, "volume_Å3_per_atom": 18.93, "magnetic_order": "antiferromagnetic", "kind_of_order_is_decided_in_this_method": false, "net_moment_μB_per_formula_unit": 0.0, "dimensions_of_bonding": 3, "is_polar": false, "nearest_neighbours_Å": {"Ni–Al": 2.52, "Gd–Ni": 2.89}, "neighbours": {"Gd": "6 Ni (2 at 2.89 and 4 at 2.98 Å), 4 Al (2 at 3.18 and 2 at 3.27 Å) and 5 Gd (1 at 3.40 and 4 at 3.50 Å)", "Ni": "2 Al at 2.52 Å, 2 Ni at 2.56 and 2.82 Å and 6 Gd (2 at 2.89 and 4 at 2.98 Å)", "Al": "4 Ni at 2.52 Å and 8 Gd (4 at 3.18 and 4 at 3.27 Å) [icosahedron]"}, "lowest_mixture_of_other_formulas": [{"formula": "GdNiAl", "space_group": "Pnma", "share_of_atoms": 0.6, "formation_energy_eV_per_atom": -0.552, "structure_is_by_analogy": true}, {"formula": "GdNi", "space_group": "Cmcm", "share_of_atoms": 0.4, "formation_energy_eV_per_atom": -0.315, "structure_is_from": "the Materials Project"}], "energy_above_that_mixture_meV_per_atom": -7}, "structure": {"cell": {"a": 4.172, "b": 5.379, "c": 8.435}, "sites": [["Gd", "4i", 0, 0, 0.2986], ["Ni", "4g", 0, 0.2624, 0], ["Al", "2b", 0, 0.5, 0.5]], "relaxed_in": "r²SCAN", "before_relaxation": {"source": "a calculated one from the Materials Project", "space_group": "Immm", "cell": {"a": 4.17, "b": 5.47, "c": 8.487}, "sites": [["Gd", "4i", 0, 0, 0.2944], ["Ni", "4g", 0, 0.2699, 0], ["Al", "2b", 0, 0.5, 0.5]]}}, "notes_on_the_results": {"notes": ["Learned potentials relaxed some other structures of this formula and put them higher, and DFT didn't calculate them. The nearest is in space group Cmmm, and is estimated to lie about 65 meV per atom higher.", "The relaxed crystal is itself among the listed phases, one from the Materials Project, and the Materials Project or the COD lists a sample in its space group.", "The magnetic order is undecided, since the lowest states are too close to rank with confidence."]}, "run_times": {"relaxation_and_ground_state": ["r²SCAN single point, 9 runs (spin-polarised): from 12 s (5 atoms, 120 k-points) to 36 s (5 atoms, 1,152 k-points) on 4 vCPUs (AMD EPYC), summing to 3.1 min.", "r²SCAN single point, 10 runs (spin-polarised): from 8 s (10 atoms, 240 k-points, light settings) to 46 s (20 atoms, 288 k-points) on 16 vCPUs (AMD EPYC), summing to 2.8 min.", "r²SCAN relaxation, 7 runs (spin-polarised): from 14 s (5 atoms, 480 k-points, 6 steps) to 92 s (20 atoms, 288 k-points, 6 steps) on 16 vCPUs (AMD EPYC), summing to 3.7 min.", "r²SCAN single point with band energies (10 atoms, 576 k-points, bands at 320 k-points, spin-polarised): 38 s on 16 vCPUs (AMD EPYC).", "Together these used 2.1 vCPU-hours."]}}